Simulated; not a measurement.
{"material": "amorphous Be₀.₅Lu₀.₅O₁.₀₇N₀.₁₂ on GaN", "family": "amorphous insulators on GaN and silicon carbide", "design": {"channel": "GaN", "host": "Lu", "guest": "Be", "share": 0.5, "nitrogen": 0.1}, "what": "one cell of amorphous Be₀.₅Lu₀.₅O₁.₀₇N₀.₁₂", "formula": "Be27Lu27N7O57", "method": "Quenched from the melt with the learned potential PET-MAD, which also gave the vibrations, and relaxed with its cell in r²SCAN (our DFT code). The gap with vibrations is from one snapshot, so its difference from the gap at rest is noisy. A gap is at Γ. It passes over one filled level for every 20 anions, and up to as many empty ones that are spread over fewer than ten atoms. The optical permittivity is from r²SCAN in VASP.", "check_against_measurements": {"summary": "Barriers for holes were compared with 18 photoemission values from three groups, mostly of simple oxides on GaN. A change of insulator within one group's values was 0.63 eV off, against 1.03 eV for predicting no change, but among the metal oxides alone it was hardly better than predicting no change. Barriers for electrons failed the same check (1.6 eV off, no better than no change), and oxynitrides, the interface's own dipole and the other properties are unchecked.", "properties": {"barrier for holes": {"bar": "missed, with an error in a change of 0.63 eV, where 0.5 was allowed and predicting no change gives 1.03", "least_change_taken_as_resolved": "0.65 eV"}}, "failed": {"barrier for electrons": "an error in a change of 1.63 eV, against a bar of 0.50 and 1.60 for predicting no change"}}, "known_limit": "Against 12 measured cases on GaN and SiC, ten of this method's conduction edges were within about 0.8 eV, as often high as low. MgO's was about 3 eV too low, and that of an oxide of Al and Ti 1.5 eV too high. So a change in the barrier for electrons between insulators was no better than predicting none.", "caveats": ["By our own rule, a cell is partly crystallised if its cations' strongest Bragg peak is over half a perfect crystal's. Glassy ones have 0.15 to 0.4 of it, and some lie between.", "The hybrid's gaps of these glasses can miss those of real films by about 2 eV either way. Silica's is 9.9 eV against a measured 8.9 (Afanas'ev and Stesmans, 2000), and MgO's barriers on GaN are 2.3 eV for holes and 0.1 for electrons, against a measured 1.2 and 2.8 (Supardan and colleagues, 2019)."], "quench_ps": 14.7, "partly_crystallised": false, "density_g_cm3": 7.429, "optical_permittivity_zz": 3.596, "gap_ev": {"r2scan": 3.907, "hse06": 4.842, "dielectric_dependent_pbe0": 5.817, "dielectric_dependent_pbe0_with_vibrations": 5.586}, "cations": {"Be": {"anions_around": 3.481, "median_bond_angstrom": 1.624}, "Lu": {"anions_around": 6.519, "median_bond_angstrom": 2.26}}, "largest_force_left_ev_angstrom": 0.037, "structure_from_learned_potential": {"lattice_angstrom": [[11.03, 0.0, 0.0], [0.0, 11.03, 0.0], [0.0, 0.0, 11.03]], "sites_fractional": [["Be", 0.1439, 0.1824, 0.3093], ["O", 0.5058, 0.581, 0.8663], ["Be", 0.4747, 0.166, 0.1769], ["O", 0.7869, 0.0694, 0.3154], ["O", 0.7569, 0.606, 0.8612], ["O", 0.8399, 0.7354, 0.082], ["O", 0.6025, 0.6658, 0.1007], ["Be", 0.0138, 0.1236, 0.164], ["O", 0.9707, 0.9591, 0.4337], ["Be", 0.59, 0.2249, 0.6717], ["N", 0.2528, 0.4755, 0.6439], ["Lu", 0.2332, 0.2867, 0.0308], ["O", 0.9752, 0.986, 0.1192], ["N", 0.1374, 0.4227, 0.8936], ["Lu", 0.7699, 0.5434, 0.0511], ["O", 0.3843, 0.0132, 0.8846], ["O", 0.7518, 0.9402, 0.7314], ["O", 0.1499, 0.7738, 0.224], ["O", 0.2158, 0.9515, 0.6625], ["O", 0.1454, 0.4143, 0.1619], ["O", 0.1275, 0.1858, 0.885], ["O", 0.204, 0.0791, 0.3904], ["O", 0.1912, 0.2178, 0.6157], ["O", 0.7111, 0.2199, 0.5863], ["O", 0.1397, 0.6522, 0.7823], ["Be", 0.6277, 0.6346, 0.7936], ["Lu", 0.0354, 0.0206, 0.9251], ["O", 0.968, 0.8373, 0.882], ["Be", 0.6955, 0.4427, 0.3026], ["Be", 0.465, 0.3546, 0.3527], ["Lu", 0.685, 0.7953, 0.607], ["Lu", 0.3466, 0.8239, 0.5668], ["Lu", 0.1149, 0.6665, 0.3803], ["O", 0.6214, 0.168, 0.1535], ["Lu", 0.335, 0.2068, 0.4797], ["O", 0.5756, 0.0301, 0.4114], ["Be", 0.5249, 0.5619, 0.0127], ["Lu", 0.2967, 0.1311, 0.754], ["O", 0.4308, 0.0184, 0.193], ["O", 0.4194, 0.386, 0.4812], ["Lu", 0.7579, 0.7345, 0.2664], ["Be", 0.8778, 0.9216, 0.6855], ["Be", 0.4668, 0.9831, 0.3313], ["O", 0.1779, 0.7175, 0.5555], ["Lu", 0.084, 0.3785, 0.5547], ["O", 0.9788, 0.0124, 0.7143], ["N", 0.7847, 0.354, 0.389], ["O", 0.8549, 0.0905, 0.9281], ["Lu", 0.5331, 0.288, 0.9113], ["O", 0.7522, 0.861, 0.4371], ["Be", 0.5753, 0.6053, 0.5107], ["O", 0.6445, 0.6393, 0.3963], ["O", 0.792, 0.5317, 0.2473], ["Be", 0.3327, 0.5022, 0.4845], ["Be", 0.0718, 0.4832, 0.0541], ["Be", 0.8822, 0.2279, 0.9647], ["Lu", 0.2849, 0.6797, 0.0766], ["Be", 0.314, 0.9052, 0.9379], ["Be", 0.0417, 0.3146, 0.8606], ["N", 0.6451, 0.5954, 0.6382], ["O", 0.3686, 0.912, 0.397], ["Lu", 0.0787, 0.8095, 0.7068], ["Be", 0.2426, 0.4031, 0.7847], ["Be", 0.8953, 0.8416, 0.462], ["O", 0.4064, 0.5286, 0.0973], ["O", 0.4343, 0.614, 0.4951], ["Lu", 0.7658, 0.0498, 0.108], ["O", 0.9195, 0.4764, 0.6144], ["O", 0.9015, 0.804, 0.6133], ["O", 0.3507, 0.3142, 0.8328], ["O", 0.423, 0.2743, 0.0851], ["N", 0.5571, 0.4203, 0.2671], ["O", 0.5952, 0.7752, 0.8038], ["O", 0.1639, 0.1442, 0.1591], ["O", 0.1073, 0.6212, 0.0171], ["O", 0.6648, 0.899, 0.2241], ["O", 0.5907, 0.363, 0.7369], ["Lu", 0.47, 0.605, 0.2859], ["Be", 0.6957, 0.9616, 0.3547], ["O", 0.2707, 0.5342, 0.3506], ["Lu", 0.8267, 0.152, 0.7393], ["Lu", 0.7751, 0.8045, 0.9049], ["Lu", 0.0783, 0.072, 0.5493], ["O", 0.6352, 0.1558, 0.8111], ["O", 0.912, 0.2177, 0.1027], ["Lu", 0.5253, 0.8558, 0.0975], ["Lu", 0.5598, 0.9798, 0.8], ["O", 0.1908, 0.8982, 0.0023], ["O", 0.5251, 0.9022, 0.6093], ["O", 0.3662, 0.6921, 0.7168], ["O", 0.6562, 0.9395, 0.9778], ["O", 0.3909, 0.766, 0.2067], ["O", 0.9365, 0.4611, 0.0718], ["O", 0.1841, 0.3086, 0.3752], ["Lu", 0.7818, 0.4505, 0.7421], ["Lu", 0.2476, 0.9542, 0.2418], ["Be", 0.2347, 0.6206, 0.6801], ["Be", 0.4983, 0.4019, 0.1295], ["O", 0.6031, 0.4319, 0.0214], ["O", 0.4482, 0.2173, 0.32], ["Lu", 0.457, 0.4966, 0.6848], ["N", 0.4628, 0.1364, 0.6281], ["Be", 0.5224, 0.0293, 0.5465], ["O", 0.9447, 0.2231, 0.5608], ["Be", 0.4487, 0.7137, 0.8326], ["Be", 0.82, 0.2726, 0.5108], ["Lu", 0.0233, 0.7931, 0.0754], ["Be", 0.1192, 0.5667, 0.8843], ["N", 0.8926, 0.3117, 0.8441], ["O", 0.9233, 0.7171, 0.3836], ["O", 0.0284, 0.4876, 0.385], ["O", 0.3924, 0.7849, 0.9491], ["Be", 0.9192, 0.0608, 0.3529], ["Lu", 0.6503, 0.2075, 0.3416], ["O", 0.9985, 0.1675, 0.3065], ["Lu", 0.8469, 0.5429, 0.4543], ["Be", 0.1888, 0.4269, 0.2991], ["Lu", 0.9408, 0.3637, 0.2401]]}, "structure_after_r2scan": {"lattice_angstrom": [[11.071, 0.041, -0.038], [0.041, 11.173, -0.09], [-0.038, -0.09, 10.801]], "sites_fractional": [["Be", 0.1465, 0.1797, 0.3075], ["O", 0.5089, 0.5844, 0.865], ["Be", 0.4774, 0.1693, 0.1775], ["O", 0.7894, 0.0718, 0.3176], ["O", 0.7582, 0.6038, 0.8604], ["O", 0.8386, 0.7344, 0.0816], ["O", 0.5996, 0.667, 0.1054], ["Be", 0.0138, 0.123, 0.1664], ["O", 0.9761, 0.9551, 0.4312], ["Be", 0.5895, 0.2217, 0.6732], ["N", 0.251, 0.4778, 0.6448], ["Lu", 0.2325, 0.2862, 0.0297], ["O", 0.9748, 0.986, 0.1234], ["N", 0.1304, 0.4234, 0.8913], ["Lu", 0.7683, 0.5436, 0.0531], ["O", 0.387, 0.0176, 0.8896], ["O", 0.7517, 0.9392, 0.725], ["O", 0.15, 0.7738, 0.2263], ["O", 0.2171, 0.9524, 0.6648], ["O", 0.1449, 0.4115, 0.1594], ["O", 0.1241, 0.1861, 0.8832], ["O", 0.2092, 0.0789, 0.3885], ["O", 0.1919, 0.2189, 0.6168], ["O", 0.7103, 0.2221, 0.5828], ["O", 0.1463, 0.6577, 0.7893], ["Be", 0.6306, 0.6322, 0.7892], ["Lu", 0.0379, 0.0214, 0.9288], ["O", 0.9697, 0.8386, 0.8837], ["Be", 0.694, 0.44, 0.3027], ["Be", 0.467, 0.3572, 0.3576], ["Lu", 0.682, 0.7907, 0.5964], ["Lu", 0.3454, 0.8248, 0.5664], ["Lu", 0.1128, 0.662, 0.3787], ["O", 0.6228, 0.17, 0.1498], ["Lu", 0.3366, 0.2076, 0.4796], ["O", 0.5781, 0.031, 0.4122], ["Be", 0.5246, 0.5632, 0.0123], ["Lu", 0.2976, 0.1315, 0.7565], ["O", 0.4333, 0.0214, 0.192], ["O", 0.4172, 0.3854, 0.4871], ["Lu", 0.7542, 0.7379, 0.2687], ["Be", 0.8779, 0.918, 0.6826], ["Be", 0.4697, 0.9857, 0.3301], ["O", 0.1781, 0.7182, 0.5544], ["Lu", 0.0833, 0.3782, 0.5564], ["O", 0.9792, 0.0075, 0.7114], ["N", 0.7867, 0.3547, 0.3888], ["O", 0.856, 0.0882, 0.9273], ["Lu", 0.5336, 0.2841, 0.9158], ["O", 0.7592, 0.8681, 0.4359], ["Be", 0.5703, 0.6054, 0.5095], ["O", 0.6329, 0.6667, 0.4035], ["O", 0.7817, 0.5365, 0.2544], ["Be", 0.3302, 0.5019, 0.4845], ["Be", 0.0693, 0.4807, 0.0516], ["Be", 0.881, 0.2234, 0.9655], ["Lu", 0.2837, 0.6844, 0.0643], ["Be", 0.317, 0.9085, 0.936], ["Be", 0.0369, 0.3133, 0.8613], ["N", 0.6461, 0.5877, 0.6343], ["O", 0.3746, 0.9139, 0.3972], ["Lu", 0.0803, 0.8107, 0.7067], ["Be", 0.2399, 0.4034, 0.7844], ["Be", 0.8994, 0.8402, 0.4607], ["O", 0.4041, 0.5327, 0.0933], ["O", 0.4309, 0.6105, 0.4929], ["Lu", 0.7655, 0.0485, 0.1072], ["O", 0.9158, 0.4677, 0.6179], ["O", 0.903, 0.7993, 0.613], ["O", 0.3466, 0.3137, 0.8375], ["O", 0.422, 0.2783, 0.0893], ["N", 0.5536, 0.4282, 0.2729], ["O", 0.5994, 0.7722, 0.7971], ["O", 0.1622, 0.1432, 0.1552], ["O", 0.1024, 0.6193, 0.0209], ["O", 0.667, 0.9035, 0.2225], ["O", 0.586, 0.3588, 0.7391], ["Lu", 0.4662, 0.6116, 0.2838], ["Be", 0.6991, 0.9658, 0.3552], ["O", 0.2681, 0.5311, 0.3492], ["Lu", 0.827, 0.1467, 0.7348], ["Lu", 0.7776, 0.8007, 0.9], ["Lu", 0.0799, 0.073, 0.5481], ["O", 0.6364, 0.1538, 0.8099], ["O", 0.9151, 0.216, 0.1045], ["Lu", 0.5266, 0.8564, 0.0962], ["Lu", 0.5623, 0.9794, 0.7985], ["O", 0.1951, 0.8973, 0.0045], ["O", 0.5236, 0.9013, 0.6083], ["O", 0.3682, 0.6922, 0.7135], ["O", 0.6586, 0.9357, 0.9751], ["O", 0.3859, 0.7712, 0.2005], ["O", 0.9343, 0.4619, 0.078], ["O", 0.184, 0.3074, 0.3725], ["Lu", 0.7755, 0.4432, 0.743], ["Lu", 0.2507, 0.9504, 0.2377], ["Be", 0.2381, 0.6224, 0.6827], ["Be", 0.4961, 0.4061, 0.1315], ["O", 0.6012, 0.4336, 0.0227], ["O", 0.4545, 0.2211, 0.3222], ["Lu", 0.4571, 0.4922, 0.6834], ["N", 0.4624, 0.1346, 0.6295], ["Be", 0.5196, 0.0264, 0.5455], ["O", 0.9444, 0.2203, 0.5631], ["Be", 0.4541, 0.7152, 0.828], ["Be", 0.8229, 0.274, 0.5119], ["Lu", 0.0201, 0.7932, 0.0791], ["Be", 0.1146, 0.5672, 0.884], ["N", 0.888, 0.3076, 0.8453], ["O", 0.9221, 0.715, 0.3818], ["O", 0.0244, 0.4874, 0.3906], ["O", 0.3966, 0.7905, 0.942], ["Be", 0.9223, 0.0569, 0.3522], ["Lu", 0.6531, 0.208, 0.3483], ["O", 0.0017, 0.1636, 0.3118], ["Lu", 0.8438, 0.5442, 0.4594], ["Be", 0.1939, 0.4225, 0.2951], ["Lu", 0.9431, 0.3616, 0.2437]]}, "run_times": ["r²SCAN and HSE06 on the channel's crystal in our DFT code (4 atoms): 11 s on 16 vCPUs (Intel Xeon).", "melt, quench and vibrations of the glass with PET-MAD, 6 runs (118 atoms): 2,245 to 2,839 s each on 4 vCPUs (AMD EPYC).", "r²SCAN relaxation of the glass in our DFT code, 6 runs (118 atoms): 145 to 430 s each on 16 vCPUs (AMD EPYC, Intel Xeon).", "levels of the glass in our DFT code, once with HSE06 and twice with dielectric-dependent PBE0, 6 runs (118 atoms): 361 to 1,123 s each on 16 vCPUs (AMD EPYC, Intel Xeon).", "melt and quench of the insulator on the channel with PET-MAD, 10 runs (299 atoms): 792 to 2,206 s each on 16 vCPUs (AMD EPYC, Intel Xeon).", "r²SCAN relaxation of the stack in our DFT code, 10 runs (389 atoms): 479 to 1,383 s each on 16 vCPUs (AMD EPYC, Intel Xeon)."]}